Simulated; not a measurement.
{"formula": "Sr2Pt4ZnGa3", "space_group": "P-4m2", "property": "orbital make-up of the electronic states", "method": {"name": "r²SCAN, with Löwdin's projections of the states", "program": "our DFT code", "known_error": "In our tests on 61 crystals, our DFT code and VASP agreed within 0.05 eV on a centre and 1 point on a share nine times in ten, but another choice of orbitals often changes a share by 10 to 60% of itself, and typically moves a centre by 0.1 eV, or by 0.3 for an early metal's d and 0.7 for a metal's p."}, "notes": ["Our DFT code projects the states on free atoms' orbitals, made orthogonal by Löwdin's method, and our own script averages over energy, so counts and shares are approximate.", "A shell's centre is the mean energy of the middle 80% of its filled states, over all its element's atoms, and its marks are the means around their 10% and 90% points. Its count includes its share of the bonds, so a formally empty shell has one too.", "In our tests against measurement (in arXiv:1505.05245 and arXiv:2007.11150), r²SCAN put the d states of Zn and Cd 1.6 to 3.2 eV too high.", "Energies are from the Fermi level, and states are counted down to −12 eV, or −17 for Zn 3d, Ga 4s and Ga 4p. A shell may have gaps between its marks, so its centre is a mean and needn't be a level. Weight in a distant band can pull a mark far out, and the centre too.", "Densities of states are of both spins, and are converged to about 5%, except beside narrow peaks and in dips. Those at the Fermi level are averaged over about 0.1 eV, so beside a steep edge they take in its tail.", "The rest of the states lies in shells that aren't named, such as most elements' outer s, or in no orbital, as between the atoms. Most metals' empty p shells aren't projected on, so their neighbours' counts and shares take in part of that weight.", "The empty d shell of Sr is projected on for the shares, and not for the counts.", "The d shell of Sr is wide enough to take in part of the neighbours' states, so its weight at the Fermi level can be too high.", "These states are calculated without spin–orbit coupling, which would split Pt 5d."], "values": {"filled_shells": {"Pt 5d": {"electrons_per_atom": 9.2, "centre_eV": -3.48, "lower_mark_eV": -5.2, "upper_mark_eV": -2.2}, "Zn 3d": {"electrons_per_atom": 10.0, "centre_eV": -7.39, "lower_mark_eV": -7.5, "upper_mark_eV": -6.8}, "Ga 4s": {"electrons_per_atom": 1.4, "centre_eV": -6.83, "lower_mark_eV": -8.8, "upper_mark_eV": -1.5}, "Ga 4p": {"electrons_per_atom": 2.4, "centre_eV": -3.39, "lower_mark_eV": -6.1, "upper_mark_eV": -0.5}}, "states_at_the_fermi_level_per_eV_per_atom": 0.48, "mean_states_per_eV_per_atom_in_ranges_from_the_fermi_level": {"−1.5 to 0 eV": 0.32, "−0.3 to 0 eV": 0.46, "0 to 0.3 eV": 0.47, "0 to 1.5 eV": 0.45}, "shares_at_the_fermi_level_percent": {"Ga 4p": 32, "Pt 5d": 31, "Sr 4d": 15, "Ga 4s": 6, "the rest": 16}, "states_at_the_fermi_level_per_eV_per_atom_of_its_element": {"Sr 4d": 0.37, "Pt 5d": 0.36, "Zn 3d": 0.009, "Ga 4s": 0.094, "Ga 4p": 0.51}}, "structure": {"cell": {"a": 4.378, "c": 10.264}, "sites": [["Sr", "2g", 0, 0.5, 0.2488], ["Pt", "1a", 0, 0, 0], ["Pt", "1b", 0.5, 0.5, 0], ["Pt", "2g", 0, 0.5, 0.6304], ["Zn", "1c", 0.5, 0.5, 0.5], ["Ga", "1d", 0, 0, 0.5], ["Ga", "2g", 0, 0.5, 0.8758]], "relaxed_in": "r²SCAN", "starting_structure": "a calculated one from the Alexandria database"}, "ground_state": {"method": "r²SCAN", "program": "our DFT code", "energy_above_hull_meV_per_atom": 0, "magnetic_order": "none"}, "notes_on_the_results": {"notes": ["Within 1.5 eV of the Fermi level the density of states, per eV and atom and averaged over about 0.1 eV, is highest (0.53) at +0.70 eV. Within 1.5 eV of the Fermi level it is lowest (0.23) at −1.05 eV."]}, "run_times": {"this_property": ["Our DFT code, r²SCAN single point with density of states, 2 runs (10 atoms, 256 k-points, 1,575-point k-mesh for the density of states): 33 to 35 s each on 16 vCPUs (AMD EPYC).", "Of these, the runs added for the analysis of the shells (methods run: r²SCAN) used 8.8 vCPU-minutes.", "Of these, the runs added for the analysis of the Fermi level (methods run: r²SCAN) used 9.3 vCPU-minutes.", "A calculation may also rest on runs that weren't added for it."]}}